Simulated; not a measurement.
{"formula": "Zn2SnSiP4", "space_group": "I-4", "property": "point defect", "of": {"defect": "Si on Sn's site"}, "method": {"name": "r²SCAN supercell at one k-point, searched from several starting structures in PBEsol, corrected for its size, and set against HSE06's band edges", "program": "VASP 6.6.1, with our DFT code for the band edges and the permittivity, and pydefect 0.10.1 for the correction", "known_error": "This sort of defect wasn't checked systematically, but donors' levels deeper than 0.1 eV were 0.4 eV from measured ones on average, and anion vacancies' 0.6 eV; formation energies were 0.5 eV off for Schottky and Frenkel pairs, nearly all in halides, and a like calculation of neutral oxygen vacancies was 0.8 eV off."}, "notes": ["An electron that might trap itself beside it wasn't sought. Only the nearest neighbours are listed, so longer bonds may be left out.", "The remaining notes are on the crystal's structure and ground state.", "The gap in r²SCAN is typically 20 to 30% too narrow, by our tests."], "caution": "Some of these results are doubtful; see the notes after them.", "structure": {"cell": {"a": 5.512, "c": 10.9}, "sites": [["Zn", "2a", 0, 0, 0], ["Zn", "2c", 0, 0.5, 0.25], ["Sn", "2b", 0, 0, 0.5], ["Si", "2d", 0, 0.5, 0.75], ["P", "8g", 0.2284, 0.2482, 0.8667]], "relaxed_in": "r²SCAN", "starting_structure": "a calculated one from the Open Quantum Materials Database"}, "values": {"host_band_gap_eV": 1.95, "stable_charges": [0], "transition_levels": [], "formation_energy_with_fermi_level_at_valence_band_top_eV": {"0": 0.14}, "formation_energy_with_fermi_level_in_mid_gap_eV": 0.14, "growth_for_these_energies": {"favours_the_defect": "most", "chemical_potentials_from_elements_at_0_K_eV": {"Si": -0.52, "Sn": 0.0}, "in_equilibrium_with": ["the phases into which the crystal would decompose, in its place", "solid ZnSiP₂ from the Materials Project", "solid ZnSnP₂ from the Materials Project"]}}, "ground_state": {"method": "r²SCAN", "program": "our DFT code", "energy_above_hull_meV_per_atom": 9, "magnetic_order": "none"}, "notes_on_the_results": {"notes": ["Charges from +2 to −2 were calculated, in a supercell of 48 atoms whose images lie 10.3 Å apart. There, at one mean-value k-point, away from Γ, VASP relaxed 19 defect structures with PBEsol, and then, with r²SCAN, the best at each charge that the defect held. A relaxation stops, often at its first step in the second functional, once it is predicted to gain under 4 meV more in the first or 8 meV in the second, and that gain is counted. One that runs out of steps may have up to 50 meV left. The size correction (after Kumagai and Oba) uses a static permittivity of 12.1.", "Aligned by the mean electrostatic potential, HSE06's valence-band top lies 0.30 eV below r²SCAN's, and its conduction-band bottom 0.17 eV above r²SCAN's, whose gap is 1.48 eV with the supercell's settings. These values leave out spin–orbit coupling, which narrows the ground state's gap by 0.02 eV. Unless it is said below, a deep level stays put while those edges move, so its depth changes by that edge's shift.", "The defect is neutral at every Fermi level, with no level in the gap.", "At a charge of 0, it has 4 P at 2.29 Å, where Sn had 4 P at 2.51 Å.", "These energies put the crystal 9 meV per atom above its competing phases of other formulas, which is within the functional's error, so it is taken as level with them, which narrows the chemical potentials' range or fixes them.", "With the Fermi level at the valence-band top, the formation energy is 1.16 eV at a charge of +2 and 5.59 eV at −2. By these runs those charges are never stable, and in a larger cell the defect may not keep them."]}, "run_times": {"this_property": ["Our DFT code, r²SCAN single point (8 atoms, 4×4×4 k-mesh): 6 s on 4 vCPUs (Intel Xeon 6975P-C).", "Our DFT code, HSE06 single point with band energies (8 atoms, 5×5×5 k-mesh, bands at 6 k-points): 51 s on 16 vCPUs (AMD EPYC).", "Our DFT code, r²SCAN single point with band energies (8 atoms, 128 k-points, bands at 4 k-points): 5 s on 4 vCPUs (Intel Xeon 6975P-C).", "Our DFT code, r²SCAN DFPT Γ-point phonons, permittivity and Born charges with their ground state (8 atoms, 5×5×5 k-mesh, further k-points of its own for the field's response): 18 s on 16 vCPUs (AMD EPYC).", "pydefect, finite-size charge corrections, 16 runs: 2 s each on 4 vCPUs, summing to 32 s.", "Its runs, timed or not, include those on the perfect crystal, and any on an element, but not those behind its hull of competing phases."]}}